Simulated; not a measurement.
{"reaction": "Ti(C5Me5)(OtBu)3 → Ti(C5Me5)(OtBu)2 + OtBu", "what": "Loss of OtBu from tris(tert-butoxo)(pentamethylcyclopentadienyl)titanium as a radical, in the gas", "ligands": {"C5Me5": "pentamethylcyclopentadienyl", "OtBu": "tert-butoxo"}, "about": "Each species is calculated as one uncharged molecule in vacuum, in its lowest form found, whatever its form in a real solid, liquid or vapour. Molecules are chosen to fill series, and some have never been made.", "series": ["Loss of X from Ti(C5Me5)X3 as a radical, in the gas", "Loss of OtBu from Ti(OtBu)3Z as a radical, in the gas"], "method": {"program": "The DFT code, in Gaussian basis sets, with all electrons and scalar relativity (X2C).", "structures": "Shapes, conformers and spins were searched with the learned potential OrbMol-v2. The lowest few of each spin were then relaxed in PBE0-D3(BJ), which also gave the harmonic vibrations. That used x2c-TZVPPall on C and H, and the energies' basis on other atoms.", "energies": "Single points on those structures, each with a search for lower electronic states, in x2c-TZVPPall (quadruple zeta from K on) with added diffuse functions, and with no counterpoise correction. Open shells are unrestricted, and so is a singlet where that lowers it. Each species has the spin that is lowest in ωB97M-V, which is the main method. ωB97M(2) is a double hybrid. Its second-order term can fail badly for a partly filled d shell, above all in the first row.", "thermal_terms": "An ideal gas at 1 bar, of rigid rotors with PBE0-D3(BJ)'s unscaled harmonic vibrations. The entropy of modes under about 100 cm⁻¹ is damped by Grimme's formula. Only one conformer counts, so entropies and free energies of floppy molecules are rough. All the methods share these terms, and the spin–orbit shift.", "charges_and_bond_orders": "Intrinsic charges and spin populations come from the DFT code's own form of intrinsic atomic orbitals, and bond orders are Wiberg–Mayer indices in similar orbitals.", "spin_orbit_coupling": "Only degenerate radicals' first-order lowering is counted, from their PBE0 orbitals, or for a free atom from the DFT code's built-in PBE atom."}, "check_against_measurements": "This reaction counts as unchecked, as the check had too few cases like it. On 30 measured transition metals' bond enthalpies (nearly all to F, Cl or methyl, and none of them to Zr or Hf), ωB97M-V is off by a mean of 18 kJ/mol (4.8%), and passes the marks that were set beforehand.", "check_of_the_search": "Of 139 random reactions that were searched again, with 2.5 times the effort and other random starts, 0 of 263 species and 2 of 32 saddles came out over 4 kJ/mol lower. The largest fall in a barrier was 41 kJ/mol (13%). The reaction enthalpies moved by a mean of 0.1 kJ/mol (0.04%). That leaves out 1 whose repeat hadn't ended.", "products_less_reactants": {"enthalpy_at_298_K_kJ_per_mol": {"ωB97M-V": 351.3, "PBE0-D3(BJ)": 343.6, "r²SCAN-D4": 363.8, "ωB97M(2)": 373.9}, "agreement": "The 4 values agree on its sign. They span 30 kJ/mol, or 9% of ωB97M-V's.", "its_parts_kJ_per_mol": {"ωB97M-V electronic energy": 361.8, "spin–orbit shift": -0.8, "PBE0-D3(BJ) zero-point energy": -12.0, "heating to 298 K": 2.2}, "PBE0-D3(BJ)_entropy_at_298_K_J_per_mol_K": 216, "ωB97M-V_Gibbs_energy_at_1_bar_kJ_per_mol": {"298 K": 287, "500 K": 242, "700 K": 198}, "D3(BJ)_dispersion's_part_of_PBE0's_value_kJ_per_mol": 45.9}, "the_broken_bond_in_PBE0-D3(BJ)": {"ligand": "OtBu", "distances_Å": {"Ti–O": 1.81}, "bond_order": 0.95, "relaxed_force_constant_N_per_m": 290, "ligand's_intrinsic_charge_e": -0.37, "ligand's_Bader_charge_e": -0.59, "electronic_energy_to_part_the_unrelaxed_fragments_kJ_per_mol": 431, "their_relaxation_afterwards_kJ_per_mol": {"the rest": -71, "the ligand": -6}}, "ceilings_on_the_rate": {"method": "A rough ceiling, as no path was searched: the equilibrium constant, times the rate at which the two products would rejoin if every collision of hard spheres 5 Å across did so, and at most kT/h. A barrier to rejoining, a change of spin or the need to line up makes the real rate lower, perhaps by powers of ten. It's the forward rate alone, in the high-pressure limit, so a small molecule at a reactor's pressure can be far slower, and a surface far faster. The rates aren't checked against measurements, and an error of 10 kJ/mol changes one 8-fold at 300 °C. The methods share their entropies, whose error can be tenfold too, and isn't in the spread.", "200 °C": {"log10_of_the_rate_per_s": {"ωB97M-V": -17.7, "PBE0-D3(BJ)": -16.9, "r²SCAN-D4": -19.1, "ωB97M(2)": -20.2}, "spread_across_methods_in_powers_of_ten": 3.3, "in_ωB97M-V": {"set_by": "the products' parting", "ΔH_kJ_per_mol": 350, "log10_of_the_prefactor_of_exp(−ΔH/RT)_per_s": 20.9}}, "300 °C": {"log10_of_the_rate_per_s": {"ωB97M-V": -11.0, "PBE0-D3(BJ)": -10.3, "r²SCAN-D4": -12.1, "ωB97M(2)": -13.0}, "spread_across_methods_in_powers_of_ten": 2.8, "in_ωB97M-V": {"set_by": "the products' parting", "ΔH_kJ_per_mol": 348, "log10_of_the_prefactor_of_exp(−ΔH/RT)_per_s": 20.8}}, "400 °C": {"log10_of_the_rate_per_s": {"ωB97M-V": -6.2, "PBE0-D3(BJ)": -5.6, "r²SCAN-D4": -7.2, "ωB97M(2)": -8.0}, "spread_across_methods_in_powers_of_ten": 2.3, "in_ωB97M-V": {"set_by": "the products' parting", "ΔH_kJ_per_mol": 347, "log10_of_the_prefactor_of_exp(−ΔH/RT)_per_s": 20.7}}}, "species": [{"species": "Ti(C5Me5)(OtBu)3", "name": "tris(tert-butoxo)(pentamethylcyclopentadienyl)titanium", "formula": "C22H42O3Ti", "spin": "singlet", "starts_relaxed": {"by the learned potential": 48, "by DFT, until clearly higher": 1}, "in_PBE0-D3(BJ)": {"bonds_to_the_centre": [{"ligand": "C5Me5", "count": 1, "binds": "by 5 of its 5 possible donor atoms", "distances_Å": {"Ti–C": [2.402, 2.41, 2.412, 2.416, 2.418]}, "sum_of_those_bonds'_orders": 1.02, "ligand's_intrinsic_charge_e": -0.32}, {"ligand": "OtBu", "count": 3, "distances_Å": {"Ti–O": 1.81}, "bond_order": 0.95, "relaxed_force_constant_N_per_m": 290, "ligand's_intrinsic_charge_e": -0.37}], "angles_degrees": {"C5Me5–Ti–O": [114, 115], "O–Ti–O": [104]}, "centre's_charge_e": {"intrinsic": 1.43, "Bader": 2.2}, "dipole_moment_D": 0.26, "highest_filled_level_eV": -5.79, "orbital_gap_eV": 5.3, "zero_point_energy_kJ_per_mol": 1576.5, "entropy_at_298_K_J_per_mol_K": 859, "strongest_harmonic_infrared_bands_[cm⁻¹,km/mol]": [[572, 220], [1034, 698], [1065, 253], [1215, 402], [1244, 283]], "atoms_Å": "Ti 0.000 0.000 0.000; C 0.996 -2.237 -2.445; C 0.791 -0.797 -2.135; C -0.400 -0.062 -2.375; C -1.667 -0.633 -2.912; C -0.149 1.287 -2.042; C -1.078 2.436 -2.205; C 1.183 1.384 -1.567; C 1.844 2.646 -1.128; C 1.768 0.095 -1.644; C 3.170 -0.270 -1.302; H 1.246 -2.374 -3.502; H 1.812 -2.663 -1.861; H 0.097 -2.820 -2.246; H -1.915 -1.574 -2.417; H -2.507 0.046 -2.766; H -1.588 -0.832 -3.985; H -2.122 2.123 -2.185; H -0.903 2.939 -3.161; H -0.937 3.171 -1.413; H 2.112 3.270 -1.985; H 1.192 3.239 -0.484; H 2.760 2.445 -0.572; H 3.664 0.525 -0.746; H 3.756 -0.453 -2.208; H 3.215 -1.170 -0.688; C -3.482 0.804 0.492; C -2.387 1.554 1.240; C -2.378 1.147 2.708; C -2.597 3.059 1.128; O -1.140 1.235 0.671; H -3.291 -0.269 0.525; H -4.461 1.003 0.932; H -3.506 1.114 -0.554; H -3.332 1.383 3.183; H -2.200 0.076 2.802; H -1.589 1.679 3.242; H -1.770 3.588 1.606; H -2.645 3.364 0.083; H -3.527 3.356 1.617; C -1.978 -3.649 -0.112; C -1.070 -2.827 0.795; C -1.735 -2.643 2.154; C 0.281 -3.509 0.966; O -0.882 -1.565 0.204; H -2.926 -3.130 -0.262; H -2.183 -4.628 0.327; H -1.511 -3.803 -1.086; H -1.907 -3.608 2.635; H -2.697 -2.140 2.041; H -1.101 -2.041 2.805; H 0.169 -4.469 1.474; H 0.946 -2.875 1.553; H 0.744 -3.686 -0.005; C 1.778 1.838 2.578; C 1.905 0.327 2.442; C 1.186 -0.366 3.592; C 3.371 -0.085 2.424; O 1.319 -0.081 1.230; H 2.181 2.177 3.534; H 2.323 2.339 1.777; H 0.730 2.132 2.512; H 0.132 -0.087 3.600; H 1.258 -1.449 3.488; H 1.625 -0.083 4.551; H 3.897 0.412 1.609; H 3.457 -1.164 2.281; H 3.860 0.181 3.363"}}, {"species": "Ti(C5Me5)(OtBu)2", "name": "bis(tert-butoxo)(pentamethylcyclopentadienyl)titanium", "formula": "C18H33O2Ti", "spin": "doublet", "⟨S²⟩_in_ωB97M-V": 0.753, "starts_relaxed": {"by the learned potential": 40, "by DFT, until clearly higher": 2}, "in_PBE0-D3(BJ)": {"bonds_to_the_centre": [{"ligand": "C5Me5", "count": 1, "binds": "by 5 of its 5 possible donor atoms", "distances_Å": {"Ti–C": [2.335, 2.36, 2.362, 2.365, 2.367]}, "sum_of_those_bonds'_orders": 1.06, "ligand's_intrinsic_charge_e": -0.39}, {"ligand": "OtBu", "count": 2, "distances_Å": {"Ti–O": 1.803}, "bond_order": 0.96, "relaxed_force_constant_N_per_m": 368, "ligand's_intrinsic_charge_e": -0.4}], "angles_degrees": {"C5Me5–Ti–O": [124], "O–Ti–O": [112]}, "centre's_charge_e": {"intrinsic": 1.2, "Bader": 1.81}, "centre's_intrinsic_spin_population": 1.04, "dipole_moment_D": 0.33, "highest_filled_level_eV": -4.84, "orbital_gap_eV": 4.17, "zero_point_energy_kJ_per_mol": 1243.3, "entropy_at_298_K_J_per_mol_K": 753, "strongest_harmonic_infrared_bands_[cm⁻¹,km/mol]": [[1077, 393], [1088, 222], [1228, 368], [1252, 304], [3134, 339]], "atoms_Å": "Ti 0.000 0.000 0.000; C 2.662 -1.685 1.297; C 2.025 -0.342 1.178; C 1.084 0.216 2.087; C 0.569 -0.437 3.325; C 0.763 1.518 1.638; C -0.151 2.481 2.315; C 1.474 1.758 0.431; C 1.484 3.034 -0.344; C 2.277 0.615 0.169; C 3.225 0.463 -0.972; H 3.580 -1.633 1.891; H 2.926 -2.093 0.321; H 2.001 -2.403 1.785; H 0.547 -1.523 3.227; H 1.201 -0.202 4.187; H -0.443 -0.108 3.562; H 0.399 3.121 3.012; H -0.651 3.133 1.598; H -0.925 1.965 2.884; H 1.691 2.861 -1.401; H 2.253 3.718 0.030; H 0.528 3.554 -0.277; H 3.363 -0.584 -1.241; H 2.871 0.987 -1.861; H 4.209 0.871 -0.722; C -1.076 -2.446 -2.840; C 0.310 -1.872 -2.574; C 0.780 -1.049 -3.767; C 1.298 -2.993 -2.278; O 0.232 -1.033 -1.460; H -1.070 -3.108 -3.709; H -1.787 -1.638 -3.022; H -1.419 -3.013 -1.973; H 1.766 -0.626 -3.567; H 0.084 -0.229 -3.953; H 0.843 -1.663 -4.668; H 2.293 -2.583 -2.098; H 1.361 -3.692 -3.114; H 0.985 -3.542 -1.389; C -3.832 -0.585 -0.363; C -3.116 0.311 0.640; C -3.563 1.758 0.471; C -3.386 -0.167 2.062; O -1.743 0.237 0.396; H -3.486 -1.614 -0.260; H -4.913 -0.562 -0.213; H -3.615 -0.253 -1.380; H -3.044 2.399 1.185; H -4.638 1.858 0.634; H -3.331 2.105 -0.537; H -2.874 0.476 2.780; H -4.454 -0.151 2.286; H -3.019 -1.187 2.189"}}, {"species": "OtBu", "name": "tert-butoxyl radical", "formula": "C4H9O", "smiles": "CC(C)(C)[O]", "spin": "doublet", "⟨S²⟩_in_ωB97M-V": 0.754}], "run_times": ["search over shapes, conformers and spins, with the learned potential OrbMol-v2, 3 runs (14 to 68 atoms): 17 to 1,924 s each on 4 vCPUs (AMD EPYC, Intel Xeon).", "PBE0-D3(BJ) relaxations and vibrations, in the DFT code (68 atoms): 65 s on one H200.", "single points in four functionals, with PBE0's charges and bond orders, in the DFT code (68 atoms): 70 s on one H200.", "PBE0-D3(BJ) relaxations and vibrations, in the DFT code (54 atoms): 1,905 s on 32 vCPUs (AMD EPYC).", "single points in four functionals, with PBE0's charges and bond orders, in the DFT code (54 atoms): 643 s on 32 vCPUs (AMD EPYC).", "PBE0-D3(BJ) relaxations and vibrations, in the DFT code (14 atoms): 50 s on 4 vCPUs (AMD EPYC).", "single points in four functionals, with PBE0's charges and bond orders, in the DFT code (14 atoms): 85 s on 4 vCPUs (AMD EPYC).", "PBE0-D3(BJ) single points of the two unrelaxed fragments, in the DFT code (54 atoms): 68 s on 16 vCPUs (AMD EPYC)."]}